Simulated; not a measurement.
{"formula": "KVF6", "space_group": "R-3", "property": "band gap", "method": {"name": "HSE06, without phonons or spin–orbit coupling, but for the values that name the coupling", "program": "dft", "known_error": "We have no test on such crystals, and in our tests on other compounds of early transition metals HSE06 was usually wider than the measured gap, mostly an edge of absorption, by 0.4 to 1.0 eV."}, "notes": ["Coordinates of k are in the reciprocal axes of the conventional cell."], "structure": {"cell": {"a": 7.319, "c": 7.202}, "sites": [["K", "3a", 0, 0, 0], ["V", "3b", 0, 0, 0.5], ["F", "18f", 0.0702, 0.2228, 0.6449]], "relaxed_in": "r²SCAN", "starting_structure": "a calculated one from the Open Quantum Materials Database"}, "values": {"band_gap_eV": 5.01, "gap_type": "indirect", "valence_top_at": "Γ", "conduction_bottom_at": "zone-boundary point k = (0.5, 0.5, 0)", "least_direct_gap_eV": 5.07, "least_direct_gap_at": "Γ", "band_gap_with_spin_orbit_eV": 5.0}, "ground_state": {"method": "r²SCAN", "program": "dft", "energy_above_hull_meV_per_atom": 0, "band_gap_eV": 3.53, "magnetic_order": "none"}, "notes_on_the_results": {"notes": ["The gap with spin–orbit coupling is HSE06's, less the 0.01 eV that the coupling takes from the gap in r²SCAN on this structure."]}, "run_times": {"this_property": ["HSE06 single point with band energies (8 atoms, 54 k-points, bands at 3 k-points): 15 s on 16 vCPUs (Intel Xeon).", "r²SCAN+SOC single point with band energies (8 atoms, 100 k-points, with a search for the band edges over many further k-points): 14 s on 16 vCPUs (Intel Xeon).", "Together these used 7.7 vCPU-minutes.", "Of these, the runs added for a study of the band edges with spin–orbit coupling (methods run: r²SCAN+SOC) used 3.7 vCPU-minutes.", "A calculation may also rest on runs that weren't added for it."]}}